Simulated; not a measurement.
{"formula": "ScHBrCl", "space_group": "P6_3mc", "property": "electric field gradients and quadrupole couplings", "method": {"name": "r²SCAN+rVV10", "program": "dft", "known_error": "In our tests on 74 crystals, 83 quadrupole couplings of various elements lay typically 10% from the measured ones, and within 25% four times in five, though small ones can be far off."}, "notes": ["The gradients are for atoms at rest. Vzz is the tensor's principal value of largest size. A coupling is the size of eQVzz/h, for the isotope's tabulated quadrupole moment Q (Stone, IAEA, INDC(NDS)-0833, 2021).", "Our tests had no ²H.", "The remaining notes are on the crystal's structure and ground state.", "The gap of a halide in r²SCAN+rVV10 is typically 25 to 35% too narrow, by our tests."], "values": {"sites": {"Sc": {"Vzz_1e21_V_per_m2": 1.94, "asymmetry": 0.0, "isotope": "45Sc", "quadrupole_coupling_size_MHz": 10.3, "highest_NQR_line_MHz": 2.21}, "H": {"Vzz_1e21_V_per_m2": -0.56, "asymmetry": 0.0, "isotope": "2H", "quadrupole_coupling_size_MHz": 0.039, "highest_NQR_line_MHz": 0.029}, "Br": {"Vzz_1e21_V_per_m2": 7.09, "asymmetry": 0.0, "isotope": "79Br", "quadrupole_coupling_size_MHz": 52.9, "highest_NQR_line_MHz": 26.5}, "Cl": {"Vzz_1e21_V_per_m2": 1.18, "asymmetry": 0.0, "Vzz_axis": "along c", "isotope": "35Cl", "quadrupole_coupling_size_MHz": 2.33, "highest_NQR_line_MHz": 1.16}}}, "structure": {"cell": {"a": 3.528, "c": 13.355}, "sites": [["Sc", "2a", 0, 0, 0], ["H", "2b", "1/3", "2/3", 0.0021], ["Br", "2b", "1/3", "2/3", 0.6391], ["Cl", "2b", "1/3", "2/3", 0.3748]], "relaxed_in": "r²SCAN+rVV10", "starting_structure": "a calculated one from the Open Quantum Materials Database"}, "ground_state": {"method": "r²SCAN+rVV10", "program": "dft", "energy_above_hull_meV_per_atom": 4, "magnetic_order": "none"}, "notes_on_the_results": {"notes": ["By Löwdin's projections, Cl's p orbital along the axis of Vzz holds 1.80 electrons, and the two across it 1.81 each on average. These counts move charge from anions to cations, so they compare only between sites with like neighbours, and to about 0.03 electron. In our tests an imbalance of under 0.2 electron followed the gradient poorly."]}, "run_times": {"this_property": ["r²SCAN+rVV10 single point with electric field gradients (8 atoms, 363 k-points): 10 s on 4 vCPUs (Intel Xeon).", "r²SCAN+rVV10 single point (8 atoms, 363 k-points): 11 s on 4 vCPUs (Intel Xeon).", "Together these used 84 vCPU-seconds."]}}